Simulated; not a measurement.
{"formula": "SrTi4(PO4)6", "space_group": "R-3", "property": "Seebeck coefficient against doping and temperature", "of": {"carriers": "electrons"}, "method": {"name": "Boltzmann equation at a constant relaxation time, on r²SCAN's bands with spin–orbit coupling", "program": "The DFT code and BoltzTraP2 26.3.1", "known_error": "In our only tests with gaps over 1 eV in r²SCAN, on three oxides and TiCoSb, whose gaps reach 2.2 eV, it fell short of all 14 measured coefficients, typically by a third."}, "notes": ["BoltzTraP2 interpolated the bands from 21 k-points that symmetry leaves distinct, and misses further points near the edges by about 4 meV.", "Each mass is that of one parabolic band with as many electrons and the same conductivity or Seebeck coefficient.", "The values without an axis are for grains of all orientations side by side.", "While one sign of carrier conducts, the coefficient depends on how the relaxation time changes with energy, and not on its length. The second set of values has scattering in proportion to the density of states, which in doped crystals missed measurements by more, nearly always falling short, and sometimes had the wrong sign.", "Doping only moves the Fermi level in the static crystal's bands, which is crude at 10²¹ per cm³. Phonon drag and polarons are left out, and whether the crystal can be so doped or so heated isn't calculated.", "The remaining notes are on the crystal's structure and ground state.", "In a wide-gap oxide of Ti, V, Nb, Ta, Mo or W, the gap in r²SCAN is typically 0 to 15% below the measured edge of absorption, by our tests."], "caution": "Some of these results are doubtful; see the notes after them.", "structure": {"cell": {"a": 8.323, "c": 22.684}, "sites": [["Sr", "3a", 0, 0, 0], ["Ti", "6c", 0, 0, 0.1492], ["Ti", "6c", 0, 0, 0.3548], ["P", "18f", 0.003, 0.2856, 0.7482], ["O", "18f", 0.0142, 0.1889, 0.0908], ["O", "18f", 0.0142, 0.8187, 0.1942], ["O", "18f", 0.0716, 0.2179, 0.4002], ["O", "18f", 0.0767, 0.2187, 0.6976]], "relaxed_in": "r²SCAN", "starting_structure": "a calculated one from the Materials Project"}, "values": {"net_doping_per_cm3": [1e+18, 1e+19, 1e+20, 1e+21], "seebeck_coefficient_microvolt_per_K": {"300 K": [-805, -606, -408, -208], "600 K": [-858, -659, -461, -262], "900 K": [-888, -690, -491, -293]}, "seebeck_coefficient_with_scattering_by_density_of_states_microvolt_per_K": {"300 K": [-819, -621, -423, -228], "600 K": [-866, -668, -469, -270], "900 K": [-891, -692, -494, -294]}, "seebeck_coefficient_by_axis_microvolt_per_K": {"a": {"300 K": [-833, -635, -436, -236], "600 K": [-876, -677, -479, -279], "900 K": [-899, -700, -502, -303]}, "c": {"300 K": [-786, -588, -389, -188], "600 K": [-840, -642, -444, -246], "900 K": [-877, -678, -480, -282]}}, "conductivity_over_relaxation_time_1e18_per_ohm_m_s": {"300 K": [0.00071, 0.0071, 0.07, 0.65], "600 K": [0.00046, 0.0046, 0.046, 0.44], "900 K": [0.00036, 0.0036, 0.036, 0.35]}, "conductivity_over_relaxation_time_by_axis_1e18_per_ohm_m_s": {"a": {"300 K": [0.00042, 0.0042, 0.042, 0.41], "600 K": [0.00034, 0.0034, 0.033, 0.33], "900 K": [0.00028, 0.0028, 0.028, 0.28]}, "c": {"300 K": [0.0013, 0.013, 0.13, 1.1], "600 K": [0.00072, 0.0072, 0.071, 0.67], "900 K": [0.00053, 0.0053, 0.053, 0.51]}}, "fermi_level_above_the_conduction_band_bottom_eV": {"300 K": [-0.21, -0.15, -0.09, -0.02], "600 K": [-0.44, -0.33, -0.21, -0.08], "900 K": [-0.7, -0.52, -0.34, -0.16]}, "conductivity_mass_in_electron_masses": {"300 K": [40, 40, 40, 44], "600 K": [61, 61, 61, 64], "900 K": [77, 77, 77, 80]}, "seebeck_mass_in_electron_masses": {"300 K": [11, 11, 11, 10], "600 K": [8.4, 8.4, 8.4, 8.1], "900 K": [7.1, 7.1, 7.1, 6.9]}, "highest_power_factor_over_relaxation_time_1e10_W_per_m_K2_s": {"300 K": 2.8, "600 K": 3.0, "900 K": 3.0}, "doping_at_that_power_factor_per_cm3": {"300 K": 1e+21, "600 K": 1e+21, "900 K": 1e+21}, "seebeck_coefficient_at_that_power_factor_microvolt_per_K": {"300 K": -208, "600 K": -262, "900 K": -293}, "gap_of_these_bands_eV": 3.37}, "ground_state": {"method": "r²SCAN", "program": "dft", "energy_above_hull_meV_per_atom": 0, "magnetic_order": "none"}, "notes_on_the_results": {"notes": ["The electrons are so heavy that they may hop rather than move in bands, which the calculation assumes.", "The bands have a gap of 3.37 eV, against a gap of 3.38 eV without spin–orbit coupling.", "Within 0.3 eV of their bottom, the conduction bands have minima at the zone-boundary point k = (0, 0.5, 1) (one valley), at the zone-boundary point k = (0, 0.5, 1) (3 valleys, 0.03 eV higher), at the zone-boundary point k = (0, 0.5, 1) (3 valleys, 0.09 eV higher), at Γ (one valley, 0.09 eV higher) and further off at other points. Here k is in the reciprocal axes of the conventional cell. Valleys with a barrier of under 15 meV between them count as one.", "The highest power factor is sought among the dopings of 10¹⁷ to 10²¹ per cm³ that give the coefficient the carriers' own sign, and leave the Fermi level within 0.5 eV of the gap. At 300, 600 and 900 K it is still rising at one of those limits."]}, "run_times": {"this_property": ["r²SCAN+SOC single point with band energies, 2 runs (35 atoms, 25 k-points): 27 s (bands at 18 k-points) and 42 s (bands at 39 k-points) on 16 vCPUs (AMD EPYC).", "BoltzTraP2, band interpolation and Boltzmann transport (35 atoms, 29 bands, 21 irreducible k-points): 6 s on 4 vCPUs (AMD EPYC).", "BoltzTraP2, band interpolation and search for valleys (35 atoms, 29 bands, 21 irreducible k-points): 2 s on 4 vCPUs (AMD EPYC).", "Together these used 19 vCPU-minutes."]}}